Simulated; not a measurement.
{"title": "First ligand exchange, on α-quartz SiO₂(0001) with 9.7 geminal silanols per nm²: WF₆ binds at O–H and loses F as HF", "sort": "first ligand exchange", "process": "Steps of this sort occur in a precursor's half-cycle of atomic layer deposition. These molecules and this surface are one of many combinations that were calculated for comparison, and need not be a working process.", "equation": "O–H* + WF₆ → O–WF₅* + HF", "notation": "A star marks what is bound to the surface.", "surface": "α-quartz SiO₂(0001) with 9.7 geminal silanols per nm²", "molecules": ["WF₆, tungsten hexafluoride", "HF, hydrogen fluoride"], "series": [{"series": "on several surfaces: WF₆ binds at X–H and loses F as HF", "what_changes": "the surface", "here": "α-quartz SiO₂(0001) with 9.7 geminal silanols per nm²"}], "method": {"slab": "The slab was cut from the bulk crystal, with five planes of Si. Its lowest layers are held at the bulk's places, and their cut bonds are capped with OH. Its top was annealed with the learned potential PET-MAD-S 1.6, and r²SCAN+rVV10 then chose among several forms. The cell has r²SCAN+rVV10's own lattice constants. For this record DFT relaxed all but the 56 held atoms of the slab's 147 (Si₃₅H₂₈O₈₄), in a periodic cell of 12.88 by 12.88 Å at 120° (1.44 nm²) that is 27.5 Å high. Any DFT that went into making the slab beforehand, as for its lattice constants, was done in our DFT code, another plane-wave PAW code.", "dft": "Plane-wave PAW DFT in VASP 6.6.1, with a cutoff of 500 eV, the Γ point alone, Gaussian smearing of 0.01 eV and a dipole correction. Each gas is one molecule in a box, at the same cutoff. The PAW datasets are VASP's F_GW_new, H_GW, O_GW_new, Si and W_sv_GW, whose projectors are applied in real space on slabs. Structures were converged on r²SCAN+rVV10's own forces, to 0.03 eV/Å unless a doubt says otherwise, by our optimiser, in which a learned potential only chooses the next point. Each energy is then a single point from a fresh start, with its total moment held at a whole number. Where a closed shell on a slab had orbitals that polarise easily, or a narrow gap, a start with opposed moments was tried too, and a triplet if that won, if the gap was narrow or, in r²SCAN+rVV10, if one atom had filled and empty levels close together. A molecule with a small gap was tried at other total moments. Other methods began from r²SCAN+rVV10's moments, and on a slab kept an open shell's total. The lowest state is given, and that search can miss a lower one. The values in HSE06-D3(BJ), rev-vdW-DF2 and RPBE are such single points on r²SCAN+rVV10's structures, and not those methods' own minima or saddles. RPBE has no dispersion term, so can put a state that dispersion binds, as it does a large adsorbed molecule, far too high. Short launches in RPBE start each run, seed its spins, and print the charges of r²SCAN+rVV10's orbitals, which they then hold still. Their energies and forces, of which VASP can warn, aren't used.", "search": "Paths were searched with the potential PET-MAD (PET-MAD-S 1.6, learned from r²SCAN without spin), with D3(BJ) added. From 16 choices of reacting atoms it relaxed 200 poses with the bonds half made, tried to climb from 33 of them to saddles, and drove the bonds from 20 other starts, and found 27 paths, repeats included. The choices were of these sorts: at an OH bonded to one Si, with that group's own hydrogen; at an OH bonded to one Si, with the proton of a neighbour, an OH bonded to one Si; at an OH bonded to one Si, with that group's own hydrogen, from a start that also touches an OH bonded to one Si. A second learned potential made 171 further searches for saddles and relaxed 200 poses of the adsorbed gas. The path that is given began as the second potential's proposal. 10 of the lowest paths were then tried in DFT. The record gives one that runs downhill from the gas if there is one, and otherwise the lowest, preferring those without side reactions. Each saddle has a negative curvature in DFT, and was followed down on both sides. A lower path, or another reaction altogether, may exist. Any barrier between the gas and the path's start wasn't searched for in DFT.", "clusters": "A value “on a cluster” is the slab's in HSE06-D3(BJ), plus the named method's less HSE06-D3(BJ)'s on H8F6O2Si2W, which is cut from each structure around the reacting atoms, with H on its 6 cut bonds. A gas is its own cluster. Those runs are PySCF's, all-electron and scalar-relativistic (X2C), with density fitting and no counterpoise correction. The functionals are in x2c-TZVPPall with added diffuse functions, and the VV10 and rVV10 terms are evaluated on densities that were converged without them. Whatever the cluster leaves out, such as most of a molecule's binding by dispersion, stays the hybrid's. As a test of the cut, the change from r²SCAN+rVV10 to HSE06-D3(BJ) in the barrier differs by 0.00 eV between cluster and slab, or 0% of that value. In six other cases, ωB97M-V's values on a cluster lay a mean 0.07 eV (6%) from its values on the whole slab in our DFT code, mostly binding more, and 0.19 eV (25%) for one adsorption.", "zero_point_terms": "They are harmonic, from the vibrations of 13 atoms at and around the reacting bonds, with all the others held. Each is for r²SCAN+rVV10's own states, and needn't suit a method whose value is between others. DFT's are from central differences of 0.03 Å, which soften the turning of an X–H, so that a free H₂'s or HF's reads up to about 200i cm⁻¹. "}, "known_errors": ["This sort of step missed our check against measurements. Against 4 measured apparent activation energies, of silanes with silica's OH and of water with Al–CH₃, with zero-point terms added, r²SCAN+rVV10 was off by 0.27 eV on average (31% of their mean size), and too low in 2. On the same structures the error was 0.26 eV (30%) in HSE06-D3(BJ), 0.28 eV (33%) in rev-vdW-DF2, 0.48 eV (56%) in RPBE. Of 5 differences over 0.3 eV between those cases, r²SCAN+rVV10 had the right sign in 3, and was off by 0.45 eV (55%) on average. One reference was measured in supercritical CO₂, and one is our slope through two measured rates. No barrier of a metal precursor, or on a nitride, was checked. As a rough test of energies, one molecule's ligand exchanges in r²SCAN+rVV10 released this share of a whole cycle's measured heat, which includes the film's condensation: 72% for Al₂O₃. These checks, and any counts of repeated searches, are from calculations in our DFT code, another code. On our DFT code's structures for 81 cases, VASP's barriers and energies differed from that code's by a mean 0.016 eV in r²SCAN+rVV10 (1.4% of their mean size), by 0.009 eV or less in HSE06-D3(BJ) and RPBE (under 1%), and by 0.031 eV in rev-vdW-DF2 (3%). In the 38 quickest of 64 cases that were repeated whole, r²SCAN+rVV10's values differed by a median 0.013 eV (1%). But three of those searches ended with another path or site, and had values up to fourfold, or 1.5 eV, apart.", "In 97 random steps of this kind, searched with one potential, a second search with twice the tries found a path more than 0.1 eV lower, or one with no barrier, in 16, where barriers averaged 0.9 eV. Three slower ones hadn't ended, and neither search can find a mechanism that wasn't among its routes.", "In our DFT code, a finer k-mesh moved barriers and reaction energies by under 0.01 eV on average (under 1%), and by 0.17 eV at most.", "Energies are electronic ones, extrapolated to no smearing, with no zero-point, thermal or entropy terms and no spin–orbit coupling. They hold for this slab and coverage, and the slab's size wasn't varied for this case."], "doubts": ["Some of these results are doubtful; see the notes after them."], "reacting_bonds": {"site_and_mechanism": "at an OH bonded to one Si, with the proton of a neighbour, an OH bonded to one Si", "bonds_to_form": ["H130–F149", "W148–O137"], "bonds_to_break": ["O123–H130"], "pairs_that_the_search_drew_together": ["H144–O123"], "bonds_free_to_break_or_stay": ["W148–F149", "O137–H144"]}, "outcome": "Two saddles were found on the path.", "values": [{"quantity": "barrier", "definition": "The energy of saddle 2 less that of the adsorbed complex. It's the path's largest rise from a minimum to a later saddle. The path itself starts 0.23 eV above the latter, and no barrier between those two was calculated.", "eV": {"r²SCAN+rVV10": 0.78, "HSE06-D3(BJ)": 0.9, "rev-vdW-DF2": 0.93, "RPBE": 1.52, "ωB97M-V on a cluster": 0.88}, "agreement": "The slab's 3 methods with dispersion span 0.15 eV, or 19% of r²SCAN+rVV10's value.", "zero_point_term_to_add_eV": {"r²SCAN+rVV10": -0.04}}, {"quantity": "saddle's energy from the gas", "definition": "The energy of saddle 2 less that of the reactants apart. It's negative where the saddle lies below the gas's level.", "eV": {"r²SCAN+rVV10": 0.44, "HSE06-D3(BJ)": 0.57, "rev-vdW-DF2": 0.69, "RPBE": 1.72, "ωB97M-V on a cluster": 0.56}, "agreement": "The slab's 3 methods with dispersion agree on the sign, and span 0.25 eV, or 57% of r²SCAN+rVV10's value. RPBE, without dispersion, has the same sign as r²SCAN+rVV10.", "zero_point_term_to_add_eV": {"r²SCAN+rVV10": -0.03}}, {"quantity": "reverse barrier, out of an earlier well", "definition": "The energy of saddle 1 less that of intermediate 2. It's the largest such rise on the way back from the path's end. Intermediate 2 comes before the step's own change is complete, and from the path's end back to it the largest rise is only 0.03 eV in r²SCAN+rVV10.", "eV": {"r²SCAN+rVV10": 0.34, "HSE06-D3(BJ)": 0.35, "rev-vdW-DF2": 0.35, "RPBE": 0.34, "ωB97M-V on a cluster": 0.29}, "agreement": "The slab's 3 methods with dispersion span 0.01 eV, or 3% of r²SCAN+rVV10's value.", "zero_point_term_to_add_eV": {"r²SCAN+rVV10": 0.01}}, {"quantity": "largest rise", "definition": "Each method's own largest rise from one state to a later one, between the reactants and the products, among the states that it calculated. In r²SCAN+rVV10 it's from the adsorbed complex to saddle 2.", "eV": {"r²SCAN+rVV10": 0.78, "HSE06-D3(BJ)": 0.9, "rev-vdW-DF2": 0.93, "RPBE": 1.72, "ωB97M-V on a cluster": 0.88}, "agreement": "The slab's 3 methods with dispersion span 0.15 eV, or 19% of r²SCAN+rVV10's value.", "zero_point_term_to_add_eV": {"r²SCAN+rVV10": -0.04}}, {"quantity": "adsorption energy", "definition": "The energy of the adsorbed complex less that of the reactants apart. It's negative where the gas binds, before it reacts. Places near the reacting sites were searched, and DFT also began from the lowest pose of a separate search over the whole face.", "eV": {"r²SCAN+rVV10": -0.34, "HSE06-D3(BJ)": -0.32, "rev-vdW-DF2": -0.24, "RPBE": 0.2, "ωB97M-V on a cluster": -0.33}, "agreement": "The slab's 3 methods with dispersion agree on the sign, and span 0.10 eV, or 29% of r²SCAN+rVV10's value. RPBE, without dispersion, has the opposite sign to r²SCAN+rVV10.", "zero_point_term_to_add_eV": {"r²SCAN+rVV10": 0.01}}, {"quantity": "reaction energy", "definition": "The energy of the products apart less that of the reactants apart. It's negative where the step releases energy. The surface after was relaxed from this path's end, and may not be in its lowest form.", "eV": {"r²SCAN+rVV10": 0.38, "HSE06-D3(BJ)": 0.24, "rev-vdW-DF2": 0.45, "RPBE": 0.9, "ωB97M-V on a cluster": 0.26}, "agreement": "The slab's 3 methods with dispersion agree on the sign, and span 0.21 eV, or 55% of r²SCAN+rVV10's value. RPBE, without dispersion, has the same sign as r²SCAN+rVV10.", "zero_point_term_to_add_eV": {"r²SCAN+rVV10": -0.08}}, {"quantity": "reaction energy to the lowest product found", "definition": "The same equation's energy, to the lowest product of a separate search over sites and conformers, which a learned potential proposed and DFT relaxed. No path to that product was calculated. This case's series take this value. Its route or site, before it relaxed: at an OH bonded to one Si, with that group's own hydrogen, from a start that also touches an OH bonded to one Si. In it O124 is bonded to H131 and Si89; O137 is bonded to Si89 and W148; W148 is bonded to F153, F149, O137, F154, F151, F152 and O123. It's the lower of the two in r²SCAN+rVV10, but in RPBE the product of the plain reaction energy lies lower.", "eV": {"r²SCAN+rVV10": 0.21, "HSE06-D3(BJ)": 0.22, "rev-vdW-DF2": 0.39, "RPBE": 1.19}, "agreement": "The slab's 3 methods with dispersion agree on the sign, and span 0.18 eV, or 86% of r²SCAN+rVV10's value. RPBE, without dispersion, has the same sign as r²SCAN+rVV10."}, {"quantity": "reaction energy before anything leaves", "definition": "The energy of the path's end less that of the reactants apart.", "eV": {"r²SCAN+rVV10": 0.4, "HSE06-D3(BJ)": 0.52, "rev-vdW-DF2": 0.67, "RPBE": 1.63, "ωB97M-V on a cluster": 0.48}, "agreement": "The slab's 3 methods with dispersion agree on the sign, and span 0.27 eV, or 68% of r²SCAN+rVV10's value. RPBE, without dispersion, has the same sign as r²SCAN+rVV10.", "zero_point_term_to_add_eV": {"r²SCAN+rVV10": 0.01}}, {"quantity": "desorption energy of what leaves", "definition": "The energy of the products apart less that of the path's end. It includes the surface's relaxation afterwards, and no barrier to it was searched for.", "eV": {"r²SCAN+rVV10": -0.03, "HSE06-D3(BJ)": -0.28, "rev-vdW-DF2": -0.22, "RPBE": -0.73, "ωB97M-V on a cluster": -0.23}, "agreement": "The slab's 3 methods with dispersion agree on the sign, and span 0.25 eV.", "zero_point_term_to_add_eV": {"r²SCAN+rVV10": -0.09}}], "rate_constants": {"about": "log₁₀ of rates in s⁻¹ over one saddle at one site, by harmonic transition-state theory. Each takes its method's energies, and r²SCAN+rVV10's quantum vibrations of the atoms that the zero-point terms cover, with those under 50 cm⁻¹ raised to that. The spread is that of the methods with dispersion. It isn't the whole error, since tunnelling, other paths, anharmonic motion and the other atoms' entropy are left out. None is given where a barrier is too low for the theory, or from a molecule that the method binds by under 3kT. They haven't been checked against measurements, and aren't rates of growth or etching.", "tables": [{"of": "From the gas over saddle 2. It's for a free site and an ideal gas at 1 Torr, and holds while adsorbed molecules mostly desorb again. None is given where they would mostly fill the site.", "rates": [{"celsius": 100, "log10_per_second": {"r²SCAN+rVV10": -5.5, "HSE06-D3(BJ)": -7.3, "rev-vdW-DF2": -8.9, "RPBE": -22.8, "ωB97M-V on a cluster": -7.1}, "spread_in_decades": 3.4}, {"celsius": 200, "log10_per_second": {"r²SCAN+rVV10": -4.3, "HSE06-D3(BJ)": -5.7, "rev-vdW-DF2": -6.9, "RPBE": -18.0, "ωB97M-V on a cluster": -5.5}, "spread_in_decades": 2.6}, {"celsius": 300, "log10_per_second": {"r²SCAN+rVV10": -3.5, "HSE06-D3(BJ)": -4.6, "rev-vdW-DF2": -5.6, "RPBE": -14.7, "ωB97M-V on a cluster": -4.5}, "spread_in_decades": 2.1}, {"celsius": 400, "log10_per_second": {"r²SCAN+rVV10": -2.9, "HSE06-D3(BJ)": -3.9, "rev-vdW-DF2": -4.7, "RPBE": -12.5, "ωB97M-V on a cluster": -3.7}, "spread_in_decades": 1.8}]}, {"of": "From the adsorbed complex over saddle 2. The molecule can desorb instead, so this doesn't rank gases by how readily they react.", "rates": [{"celsius": 100, "log10_per_second": {"r²SCAN+rVV10": 1.3, "HSE06-D3(BJ)": -0.3, "rev-vdW-DF2": -0.7, "RPBE": null, "ωB97M-V on a cluster": -0.1}, "spread_in_decades": 2.0}, {"celsius": 200, "log10_per_second": {"r²SCAN+rVV10": 3.3, "HSE06-D3(BJ)": 2.0, "rev-vdW-DF2": 1.7, "RPBE": null, "ωB97M-V on a cluster": 2.2}, "spread_in_decades": 1.6}, {"celsius": 300, "log10_per_second": {"r²SCAN+rVV10": 4.6, "HSE06-D3(BJ)": 3.5, "rev-vdW-DF2": 3.3, "RPBE": null, "ωB97M-V on a cluster": 3.7}, "spread_in_decades": 1.3}, {"celsius": 400, "log10_per_second": {"r²SCAN+rVV10": 5.5, "HSE06-D3(BJ)": 4.6, "rev-vdW-DF2": 4.4, "RPBE": null, "ωB97M-V on a cluster": 4.7}, "spread_in_decades": 1.1}]}, {"of": "Backwards from intermediate 2 over saddle 1.", "rates": [{"celsius": 100, "log10_per_second": {"r²SCAN+rVV10": 7.8, "HSE06-D3(BJ)": null, "rev-vdW-DF2": 7.8, "RPBE": null, "ωB97M-V on a cluster": 8.5}}, {"celsius": 200, "log10_per_second": {"r²SCAN+rVV10": 8.9, "HSE06-D3(BJ)": null, "rev-vdW-DF2": 8.9, "RPBE": null, "ωB97M-V on a cluster": null}}, {"celsius": 300, "log10_per_second": {"r²SCAN+rVV10": 9.6, "HSE06-D3(BJ)": null, "rev-vdW-DF2": 9.6, "RPBE": null, "ωB97M-V on a cluster": null}}, {"celsius": 400, "log10_per_second": {"r²SCAN+rVV10": 10.1, "HSE06-D3(BJ)": null, "rev-vdW-DF2": null, "RPBE": null, "ωB97M-V on a cluster": null}}]}]}, "notes": ["Where two minima follow each other on the path, the saddle between them wasn't located. They can differ in conformation or in bonding.", "HSE06-D3(BJ)'s exact exchange is on VASP's coarser grid (PRECFOCK = Fast). "], "states": {"about": "All of these are r²SCAN+rVV10's, unless a key names another method. An atom's number is its place in the cell, and a bonded neighbour is any atom within about 1.3 times the sum of the covalent radii, which at a saddle can be a mere contact. Energies count from the surface before the step, with any arriving gas far away. An imaginary wavenumber is from DFT's curvature along a direction that the optimiser's model gave, so its size is roughly a lower limit. Stiff vibrations are the harmonic ones above 1300 cm⁻¹, of the atoms around the reacting bonds alone. A slab's gap and edges are those of the whole thin slab at its k-points, surface states and underside included, so they aren't the material's own. Where a molecule has no bound empty level, its LUMO is a state of its box. The dipole is the whole cell's, and is positive where its positive end is on top. Bader's charges are from VASP's smooth valence density, in basins that critic2 found, and in tests lay up to 0.23 e from those of our DFT code (about 6% of Si's, and 10% of H's). ", "in_order": [{"state": "the surface before the step", "is": "a minimum", "lengths_Å": {"O123–H130": 0.98, "H144–O123": 1.8, "O137–H144": 0.98}, "stiff_vibrations_per_cm": [3428, 3573], "bonded_neighbours_Å": {"O123": "H130 0.98, Si88 1.64", "H130": "O123 0.98", "O137": "H144 0.98, Si89 1.62", "H144": "O137 0.98"}, "bader_charges_e": {"O123": -1.49, "H130": 0.69, "O137": -1.52, "H144": 0.71}, "gap_eV": {"r²SCAN+rVV10": 6.46, "HSE06-D3(BJ)": 7.64}, "band_edges_from_the_vacuum_eV": {"r²SCAN+rVV10": {"highest_filled": -8.38, "lowest_empty": -1.92}, "HSE06-D3(BJ)": {"highest_filled": -9.3, "lowest_empty": -1.66}}, "dipole_e_Å": -0.07}, {"state": "the arriving gas", "is": "a molecule of WF₆", "lengths_Å": {"W148–F149": 1.84}, "bonded_neighbours_Å": {"W148": "F149 1.84, F150 1.84, F153 1.84, F152 1.84, F151 1.84, F154 1.84", "F149": "W148 1.84"}, "bader_charges_e": {"W148": 3.44, "F149": -0.57}, "homo_lumo_gap_eV": {"r²SCAN+rVV10": 5.91, "HSE06-D3(BJ)": 7.31}}, {"state": "the adsorbed complex", "is": "a minimum off the path, the lowest that was found with the gas whole, which may lie at another site", "energy_eV": -0.34, "lengths_Å": {"W148–F149": 1.84, "F152–Si88": 3.18, "F152–O81": 2.85}, "stiff_vibrations_per_cm": [3430, 3568], "bonded_neighbours_Å": {"O81": "Si69 1.61, Si88 1.61", "Si88": "O81 1.61, O136 1.62, O73 1.62, O123 1.64", "W148": "F153 1.84, F154 1.84, F149 1.84, F151 1.84, F150 1.84, F152 1.85", "F149": "W148 1.84", "F152": "W148 1.85"}, "bader_charges_e": {"O81": -1.62, "Si88": 3.24, "W148": 3.44, "F149": -0.57, "F152": -0.6, "sum over the atoms from the gas": -0.02}, "gap_eV": {"r²SCAN+rVV10": 3.01, "HSE06-D3(BJ)": 4.17}, "dipole_e_Å": -0.03}, {"state": "the path's start", "is": "a minimum", "energy_eV": -0.11, "lengths_Å": {"H130–F149": 4.32, "W148–O137": 2.31, "O123–H130": 0.98, "H144–O123": 1.61, "W148–F149": 1.85, "O137–H144": 1.01}}, {"state": "saddle 1", "is": "a saddle", "energy_eV": 0.36, "lengths_Å": {"H130–F149": 3.96, "W148–O137": 2.04, "O123–H130": 1.04, "H144–O123": 1.0, "W148–F149": 1.87, "O137–H144": 1.88}, "angles_deg": {"O123–H130–F149": 81, "W148–F149–H130": 89, "F149–W148–O137": 79, "H144–O137–W148": 95}, "imaginary_wavenumber_per_cm": 444, "stiff_vibrations_per_cm": [1664, 2480, 3187], "bonded_neighbours_Å": {"O123": "H144 1.00, H130 1.04, Si88 1.71", "H130": "O123 1.04", "O137": "Si89 1.62, W148 2.04", "H144": "O123 1.00", "W148": "F151 1.85, F152 1.86, F149 1.87, F150 1.88, F153 1.90, F154 1.95, O137 2.04", "F149": "W148 1.87"}, "bader_charges_e": {"O123": -1.51, "H130": 0.72, "O137": -1.43, "H144": 0.78, "W148": 3.4, "F149": -0.6}, "gap_eV": {"r²SCAN+rVV10": 4.17, "HSE06-D3(BJ)": 5.43}, "dipole_e_Å": -0.72}, {"state": "intermediate 1", "is": "a minimum", "energy_eV": 0.02, "lengths_Å": {"H130–F149": 3.56, "W148–O137": 1.93, "O123–H130": 1.01, "H144–O123": 1.15, "W148–F149": 1.87, "O137–H144": 2.59}, "other_bonds_since_the_reactants": "H144–F153 formed"}, {"state": "intermediate 2", "is": "a minimum", "energy_eV": 0.02, "lengths_Å": {"H130–F149": 2.74, "W148–O137": 1.9, "O123–H130": 1.01, "H144–O123": 1.09, "W148–F149": 1.9, "O137–H144": 2.81}, "stiff_vibrations_per_cm": [1505, 1916, 2868], "bonded_neighbours_Å": {"O123": "H130 1.01, H144 1.09, Si88 1.68", "H130": "O123 1.01", "O137": "Si89 1.63, W148 1.90", "H144": "O123 1.09, F153 1.26", "W148": "F151 1.84, F152 1.86, F150 1.88, F149 1.90, F154 1.93, F153 2.04, O137 1.90", "F149": "W148 1.90"}, "bader_charges_e": {"O123": -1.49, "H130": 0.73, "O137": -1.36, "H144": 0.72, "W148": 3.4, "F149": -0.62}, "gap_eV": {"r²SCAN+rVV10": 4.06, "HSE06-D3(BJ)": 5.28}, "dipole_e_Å": -0.65, "other_bonds_since_the_reactants": "H144–F153 formed"}, {"state": "saddle 2", "is": "a saddle", "energy_eV": 0.44, "lengths_Å": {"H130–F149": 1.24, "W148–O137": 1.88, "O123–H130": 1.12, "H144–O123": 1.0, "W148–F149": 2.07, "O137–H144": 3.39}, "angles_deg": {"O123–H130–F149": 154, "W148–F149–H130": 118, "F149–W148–O137": 82, "H144–O137–W148": 65}, "imaginary_wavenumber_per_cm": 265, "stiff_vibrations_per_cm": [1426, 1874, 3252], "bonded_neighbours_Å": {"O123": "H144 1.00, H130 1.12, Si88 1.68", "H130": "O123 1.12, F149 1.24", "O137": "Si89 1.64, W148 1.88", "H144": "O123 1.00", "W148": "F151 1.84, F150 1.86, F152 1.87, F154 1.92, F153 1.95, F149 2.07, O137 1.88", "F149": "H130 1.24, W148 2.07"}, "bader_charges_e": {"O123": -1.47, "H130": 0.72, "O137": -1.33, "H144": 0.73, "W148": 3.39, "F149": -0.69}, "gap_eV": {"r²SCAN+rVV10": 3.61, "HSE06-D3(BJ)": 4.83}, "dipole_e_Å": -0.47}, {"state": "the path's end", "is": "a minimum", "energy_eV": 0.4, "lengths_Å": {"H130–F149": 1.03, "W148–O137": 1.87, "O123–H130": 1.37, "H144–O123": 0.97, "W148–F149": 2.22, "O137–H144": 3.65}, "stiff_vibrations_per_cm": [1380, 2163, 3663], "bonded_neighbours_Å": {"O123": "H144 0.97, Si88 1.66", "H130": "F149 1.03", "O137": "Si89 1.65, W148 1.87", "H144": "O123 0.97", "W148": "F151 1.85, F150 1.85, F152 1.87, F153 1.90, F154 1.91, F149 2.22, O137 1.87", "F149": "H130 1.03, W148 2.22"}, "bader_charges_e": {"O123": -1.45, "H130": 0.75, "O137": -1.31, "H144": 0.69, "W148": 3.38, "F149": -0.74}, "gap_eV": {"r²SCAN+rVV10": 3.48, "HSE06-D3(BJ)": 4.69}, "dipole_e_Å": -0.33}, {"state": "the surface after the step", "is": "a minimum", "lengths_Å": {"W148–O137": 1.85, "H144–O123": 0.97, "O137–H144": 3.48}, "stiff_vibrations_per_cm": [3587], "bonded_neighbours_Å": {"O123": "H144 0.97, Si88 1.61", "O137": "Si89 1.66, W148 1.85", "H144": "O123 0.97", "W148": "F153 1.83, F152 1.84, F154 1.85, F151 1.85, F150 1.89, O137 1.85"}, "bader_charges_e": {"O123": -1.5, "O137": -1.29, "H144": 0.7, "W148": 3.39}, "gap_eV": {"r²SCAN+rVV10": 3.22, "HSE06-D3(BJ)": 4.43}, "band_edges_from_the_vacuum_eV": {"r²SCAN+rVV10": {"highest_filled": -8.45, "lowest_empty": -5.23}, "HSE06-D3(BJ)": {"highest_filled": -9.39, "lowest_empty": -4.96}}, "dipole_e_Å": -0.27}, {"state": "the leaving gas", "is": "a molecule of HF", "lengths_Å": {"H130–F149": 0.92}, "stiff_vibrations_per_cm": [4045], "bonded_neighbours_Å": {"H130": "F149 0.92", "F149": "H130 0.92"}, "bader_charges_e": {"H130": 0.74, "F149": -0.74}, "homo_lumo_gap_eV": {"r²SCAN+rVV10": 9.72, "HSE06-D3(BJ)": 10.72}}]}, "structures": {"about": "Positions in Å of the reacting groups and the atoms that hold them, with the vacuum along +z. The slab is periodic in its plane, so two bonded atoms may be printed a cell apart. The minima and saddles are r²SCAN+rVV10's.", "the path's start": "Si88 6.14 2.52 14.25; Si89 5.08 7.36 14.30; O123 5.18 3.54 15.10; H130 4.25 3.27 15.21; O137 5.35 6.12 15.38; H144 5.27 5.14 15.17; W148 5.72 6.40 17.64; F149 3.99 7.01 17.37; F150 6.52 7.83 16.75; F151 6.38 5.54 19.13; F152 5.62 7.69 18.95; F153 4.83 4.78 17.48; F154 7.26 5.54 16.92", "saddle 1": "Si88 6.13 2.44 14.19; Si89 5.14 7.31 14.33; O123 4.97 3.33 15.07; H130 3.95 3.11 15.04; O137 5.45 6.08 15.33; H144 5.14 4.23 15.47; W148 5.66 6.39 17.33; F149 3.81 6.46 17.14; F150 6.66 7.82 16.63; F151 6.27 5.84 18.99; F152 5.18 7.82 18.42; F153 5.19 4.55 17.29; F154 7.37 5.57 16.88", "saddle 2": "Si88 6.28 2.26 14.21; Si89 5.10 7.39 14.27; O123 5.43 2.74 15.59; H130 4.65 3.50 15.84; O137 5.52 6.21 15.33; H144 6.03 3.01 16.34; W148 5.34 5.94 17.18; F149 4.13 4.39 16.53; F150 5.40 7.69 17.78; F151 4.95 5.40 18.90; F152 3.57 6.55 17.03; F153 6.40 4.29 17.19; F154 7.19 6.41 17.29", "the path's end": "Si88 6.27 2.28 14.24; Si89 5.09 7.40 14.28; O123 5.38 2.73 15.56; H130 4.50 3.68 15.99; O137 5.52 6.25 15.37; H144 5.92 2.76 16.36; W148 5.39 6.04 17.22; F149 4.04 4.41 16.55; F150 5.47 7.78 17.84; F151 4.93 5.47 18.92; F152 3.62 6.62 17.07; F153 6.34 4.39 17.21; F154 7.24 6.49 17.33"}, "notes_on_the_results": {"doubts": ["Another proposed path, which might be lower, came to nothing in DFT. The path has a hump, at which no saddle was found."]}, "run_times": ["search for the step's paths with the learned potential PET-MAD and D3(BJ) (154 atoms): 8,246 s on 16 vCPUs (Intel Xeon).", "first guesses at the step's saddles with the learned potential PET-MAD and D3(BJ) (154 atoms): 817 s on 16 vCPUs (AMD EPYC).", "searches for saddles and their ends with a learned potential, and not DFT, 3 runs (154 atoms): 19 to 383 s each on one shared H100.", "relaxations with a learned potential, and not DFT, 2 runs (152 to 154 atoms): 36 to 47 s each on one shared H100.", "checks of the proposed structures with the learned potential PET-MAD and D3(BJ), 2 runs (154 atoms): 49 to 3,275 s each on 8 vCPUs (AMD EPYC, Intel Xeon).", "search for the lowest product with the learned potential PET-MAD and D3(BJ) (154 atoms): 657 s on 16 vCPUs (AMD EPYC).", "single points of a molecule or a capped cluster in HSE06-D3(BJ), ωB97M-V, r²SCAN+rVV10, in a triple-zeta basis, in PySCF, 3 runs (2 to 12 atoms): 6 to 69 s each on 8 vCPUs (AMD EPYC, Intel Xeon).", "single points of a molecule or a capped cluster in HSE06-D3(BJ), ωB97M-V, r²SCAN+rVV10, in a triple-zeta basis, in PySCF, 6 runs (17 to 19 atoms): 168 to 391 s each on 16 vCPUs (AMD EPYC, Intel Xeon)."]}